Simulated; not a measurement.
{"formula": "Rb3Li2AgF9", "space_group": "P-3m1", "property": "Bader charges", "method": {"name": "r²SCAN, with Bader's analysis of the density", "program": "our DFT code", "known_error": "In our tests on over 100 crystals, our DFT code's and VASP's mean charges of an element differed by 0.01 e in the median, and by about 0.3 e at most, in perchlorates, where our DFT code's match a calculation with all the electrons."}, "notes": ["Sites are numbered by element in the order of the structure's list, and are given only where an element's atoms differ by 0.05 e or more.", "A Bader charge is not an oxidation state: in a salt it's usually smaller, and in an alloy it also counts how the atoms share the space.", "Our own script averages the atoms' charges, and gives any maximum of the density on a bond between two like atoms of a non-metal or metalloid to those atoms.", "Electrons between the atoms, as in an electride, count as an atom's unless the density has a maximum there.", "The remaining notes are on the crystal's structure and ground state.", "Without a U, r²SCAN can turn an insulating oxide or halide with moments into a metal.", "r²SCAN can give a metal moments that are too large, or that the real one lacks, and can choose the wrong order."], "caution": "The crystal's structure or ground state is in some doubt; see the notes after the results.", "values": {"mean_charges_e": {"Rb": 0.91, "Li": 0.92, "Ag": 1.73, "F": -0.7}, "charges_of_unlike_sites_e": {"F1": -0.87, "F2": -0.61}, "mean_basin_volumes_Å3": {"Rb": 23.2, "Li": 3.3, "Ag": 10.8, "F": 15.1}}, "structure": {"cell": {"a": 5.888, "c": 7.436}, "sites": [["Rb", "1a", 0, 0, 0], ["Rb", "2d", "1/3", "2/3", 0.3141], ["Li", "2d", "1/3", "2/3", 0.9044], ["Ag", "1b", 0, 0, 0.5], ["F", "3e", 0.5, 0, 0], ["F", "6i", 0.1597, 0.8403, 0.653]], "relaxed_in": "r²SCAN", "starting_structure": "a calculated one from the Alexandria database"}, "ground_state": {"method": "r²SCAN", "program": "our DFT code", "energy_above_hull_meV_per_atom": 26, "magnetic_order": "ferromagnetic", "kind_of_order_is_decided_in_this_method": false}, "notes_on_the_results": {"notes": ["The remaining notes are on the crystal's structure and ground state.", "The magnetic order is undecided, since the lowest states are too close to rank with confidence.", "The Ag ions lie on a symmetry axis and, by a rough count from the net moment, may have their d level partly filled. Uniform strains that split it led to no clearly lower state, but no run started from a Jahn–Teller distortion that alternates from ion to ion. So r²SCAN could have missed a gap that needs such a distortion, or an order of the orbitals or charges.", "The ground state's Fermi level lies about 0.1 eV below a gap of about 0.5 eV, with 1 hole between them for every 15 atoms."]}, "run_times": {"this_property": ["Our DFT code, r²SCAN single point with Bader charges (15 atoms, 486 k-points, spin-polarised): 43 s on 16 vCPUs (Intel Xeon)."]}}